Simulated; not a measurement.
{"formula": "W3Se4S2", "space_group": "P-6m2", "property": "point defect", "of": {"defect": "S on W's site", "site": ["W", "2h", "1/3", "2/3", 0.3197]}, "method": {"name": "r²SCAN+rVV10 supercell at one k-point, searched from several starting structures in PBEsol, corrected for its size, and set against HSE06's band edges", "program": "VASP 6.6.1, with our DFT code for the band edges and the permittivity, and pydefect 0.10.1 for the correction"}, "notes": ["Charges from +2 to −2 were calculated, in a supercell of 81 atoms whose images lie 9.8 Å apart. There, at one mean-value k-point, away from Γ, VASP relaxed 20 defect structures with PBEsol, and then, with r²SCAN+rVV10, the best at each charge that the defect held. A relaxation stops, often at its first step in the second functional, once it is predicted to gain under 4 meV more in the first or 8 meV in the second, and that gain is counted. One that runs out of steps may have up to 50 meV left. The size correction (after Kumagai and Oba) uses a static permittivity of 5.3 to 13.9 by axis. Of two sites it is on the one that is lowest at a charge of +2, by 0.80 eV in PBEsol. Its other charges were started only there, and on another site its levels may differ.", "The remaining notes are on the crystal's structure and ground state.", "With spin–orbit coupling a gap in r²SCAN+rVV10 is usually too narrow, so it needn't be nearer the real one than the gap without."], "caution": "Some of these results are doubtful; see the notes after them.", "structure": {"cell": {"a": 3.253, "c": 20.001}, "sites": [["W", "1a", 0, 0, 0], ["W", "2h", "1/3", "2/3", 0.3197], ["Se", "2g", 0, 0, 0.2356], ["Se", "2g", 0, 0, 0.4038], ["S", "2h", "1/3", "2/3", 0.0768]], "relaxed_in": "r²SCAN+rVV10", "starting_structure": "a calculated one from the Alexandria database"}, "values": {"host_band_gap_eV": 1.07, "stable_charges": [1, 0, -1], "further_charges_may_be_stable": true, "transition_levels": [{"charges": "+1/0", "above_valence_band_eV": 0.21, "below_conduction_band_eV": 0.87}, {"charges": "0/-1", "above_valence_band_eV": 1.0, "below_conduction_band_eV": 0.07}], "formation_energy_with_fermi_level_at_valence_band_top_eV": {"+1": 3.5, "0": 3.7, "-1": 4.7, "-2": 5.91}, "formation_energy_with_fermi_level_in_mid_gap_eV": 3.7, "growth_for_these_energies": {"favours_the_defect": "most", "chemical_potentials_from_elements_at_0_K_eV": {"S": -0.45, "W": -1.84}, "in_equilibrium_with": ["the phases into which the crystal would decompose, in its place", "elemental Se", "solid WS₂ from the Materials Project", "solid WSe₂ from the Materials Project"]}, "opposite_growth": {"chemical_potentials_from_elements_at_0_K_eV": {"S": -1.38, "W": 0.0}, "in_equilibrium_with": ["the phases into which the crystal would decompose, in its place", "elemental W", "solid WS₂ from the Materials Project"], "adds_to_formation_energy_eV": 2.76}, "unpaired_electrons": {"+1": 1, "0": 0, "-1": 1}, "capture_of_a_carrier": {"charge_before": 1, "captures": "electron", "zero_phonon_line_eV": 0.87, "relaxation_energy_eV": 0.09, "mean_phonon_energy_meV": 17, "huang_rhys_factor": 5.0, "classical_barrier_to_nonradiative_capture_eV": 1.76, "emission_peak_if_radiative_eV": 0.78, "emission_width_at_300_K_eV": 0.16}}, "ground_state": {"method": "r²SCAN+rVV10", "program": "our DFT code", "energy_above_hull_meV_per_atom": 21, "magnetic_order": "none"}, "notes_on_the_results": {"notes": ["The perfect crystal gains by a distortion that a defect or a carrier set off in another calculation, so it is probably unstable at 0 K, and these numbers are for the undistorted form.", "Aligned by the mean electrostatic potential, HSE06's valence-band top lies 0.21 eV below r²SCAN+rVV10's, and its conduction-band bottom 0.10 eV above r²SCAN+rVV10's, whose gap is 0.77 eV with the supercell's settings. These values leave out spin–orbit coupling, which narrows the ground state's gap by 0.14 eV. Unless it is said below, a deep level stays put while those edges move, so its depth changes by that edge's shift.", "At a charge of +1, with one unpaired electron and 49% of the atoms' spin on two Se and one W, it has 5 Se at 2.42 to 2.89 Å and 2 W at 2.61 Å, where W had 6 Se at 2.52 Å (of which 1 Se is now 3.38 Å away), and lies 0.9 Å off the site. At a charge of 0, it has 4 Se at 2.44 Å and 2 W at 2.61 Å, where W had 6 Se at 2.52 Å (of which 2 Se are now 3.12 to 3.20 Å away), and lies 0.8 Å off the site. At a charge of −1, with one unpaired electron and 69% of the atoms' spin on two W, it has 4 Se at 2.44 Å and 2 W at 2.61 Å, where W had 6 Se at 2.52 Å (of which 2 Se are now 3.15 to 3.21 Å away), and lies 0.8 Å off the site.", "These energies put the crystal 21 meV per atom above its competing phases of other formulas, which is within the functional's error, so it is taken as level with them, which narrows the chemical potentials' range or fixes them.", "At a charge of +1 the defect can capture an electron from the conduction-band bottom, which frees 0.87 eV. The atoms then move, by 3.3 amu^½ Å in mass-weighted distance, and give 0.09 eV to phonons, so the emission peaks at 0.78 eV. By the forces that set off that motion, the phonons' mean energy is 17 meV, and so the Huang–Rhys factor is 5.0. That makes the band 0.09 eV wide at half its height in the cold, and 0.16 eV at 300 K. The two states' parabolas cross 1.8 eV up, which is the classical barrier to capture without light. Any error in HSE06's gap passes into these energies. Stiff modes rule the phonons' mean energy, so the Huang–Rhys factor is a lower bound. In our tests in GaN, this method's emission peaks were 0.15 to 0.9 eV too low.", "These further numbers aren't settled. A state at a charge of +2 isn't counted, since a carrier is too loosely held for this method to be trusted on its energy. If it is counted, then by r²SCAN+rVV10's own states, at +2, +1, 0, −1 and −2, (+2/+1) lies 0.05 eV above the valence-band top. A carrier in a wide orbital is counted from its band edge there, and moves with it from r²SCAN to HSE06. The energy of so spread a hole depends on the cell. At its one k-point, the perfect crystal's highest filled level lies 0.22 eV below the valence-band top.", "At a charge of −2, where it isn't stable, the last carriers may be the band's own, which only so small a cell holds near the defect. The level (+1/0) lies inside r²SCAN's own valence band, and would leave the gap if it moved with that edge to HSE06's. The level (0/−1) lies inside r²SCAN's own conduction band, and would leave the gap if it moved with that edge to HSE06's. The level (0/−1) lies so near the conduction-band bottom that the charge −1 may not be stable. Only the nearest neighbours are listed, so longer bonds may be left out.", "The remaining notes are on the crystal's structure and ground state.", "At its size, the gap in r²SCAN+rVV10 is typically 20 to 40% too narrow, by our tests, and can be under half the real one."], "on_the_method": {"known_error": "This sort of defect wasn't checked systematically, but donors' levels deeper than 0.1 eV were 0.4 eV from measured ones on average, and anion vacancies' 0.6 eV; formation energies were 0.5 eV off for Schottky and Frenkel pairs, nearly all in halides, and a like calculation of neutral oxygen vacancies was 0.8 eV off."}}, "run_times": {"this_property": ["Our DFT code, r²SCAN single point, 2 runs (9 atoms): 12 s (98 k-points) and 19 s (288 k-points) on 4 vCPUs (AMD EPYC).", "Our DFT code, r²SCAN single point with band energies, 3 runs (9 atoms, 200 k-points): from 18 s (bands at 6 k-points) to 24 s (bands at 79 k-points) on 4 vCPUs (AMD EPYC), summing to 65 s.", "Our DFT code, HSE06 single point with band energies (9 atoms, 128 k-points, bands at 3 k-points): 1.8 min on 16 vCPUs (Intel Xeon).", "Our DFT code, HSE06 single point (9 atoms, 128 k-points): 55 s on 16 vCPUs (Intel Xeon).", "Our DFT code, r²SCAN single point with band energies (9 atoms, 162 k-points, bands at 4 k-points): 13 s on 4 vCPUs (Intel Xeon).", "Our DFT code, r²SCAN DFPT Γ-point phonons, permittivity and Born charges with their ground state (9 atoms, 200 k-points, further k-points of its own for the field's response): 65 s on 16 vCPUs (Intel Xeon).", "pydefect, finite-size charge corrections, 19 runs: 2 to 4 s each on 4 vCPUs, summing to 51 s.", "Its runs, timed or not, include those on the perfect crystal, and any on an element, but not those behind its hull of competing phases."]}}